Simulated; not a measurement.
{"formula": "Sc2H4S", "space_group": "R-3m", "property": "plasma frequency and Fermi velocity", "method": {"name": "r²SCAN", "program": "The DFT code and BoltzTraP2 26.3.1", "known_error": "In our tests on 28 metals, its plasma frequencies missed the measured ones by 13% in the median and were mostly too high, most of all in the magnets Fe and FeSn, at 1.7 and 2.6 times the measured."}, "caution": "Some of these results are doubtful; see the notes after them.", "structure": {"cell": {"a": 3.436, "c": 19.682}, "sites": [["Sc", "6c", 0, 0, 0.2424], ["H", "6c", 0, 0, 0.1383], ["H", "6c", 0, 0, 0.4338], ["S", "3a", 0, 0, 0]], "relaxed_in": "r²SCAN", "starting_structure": "a calculated one from the Alexandria database"}, "values": {"plasma_frequency_eV": null, "rms_fermi_velocity_1e5_m_per_s": null, "resistivity_times_mean_free_path_1e-16_ohm_m2": null}, "ground_state": {"method": "r²SCAN", "program": "dft", "energy_above_hull_meV_per_atom": 8, "magnetic_order": "none"}, "notes_on_the_results": {"notes": ["BoltzTraP2 interpolated the bands from 7365 irreducible k-points. The sums over the Fermi surface are at 300 K, without spin–orbit coupling. The plasma frequency is Drude's, unscreened. All electrons are taken to have one mean free path λ, which isn't calculated. Correlations that make electrons heavier are left out. The figures below failed a check, so they are only a guide, and aren't given as values.", "The plasma frequency is 0.62 eV in the ab plane and 0.17 along c, with a root mean square of 0.52. The root-mean-square velocity is 5.02 × 10⁵ m/s. On their own k-mesh, these sums have 0.004 states per eV and atom at the Fermi level.", "The resistivity times λ is 1100 × 10⁻¹⁶ Ω m² in the ab plane and 4000 along c, with a harmonic mean of 1400. A product of over 999 isn't given as a value, since it is only rough, and the k-mesh's noise can make it far too low.", "With under 0.02 states per eV and atom at the Fermi level the sums are unsure, since the k-meshes may miss or misjudge such small pockets of carriers.", "These figures aren't settled: between the two densest k-meshes that were used, the lowest, the middle and the highest plasma frequency differ by 0.01, 0.09 and 0.09 eV, and their root mean square by 14%.", "A plasma frequency under 0.2 eV may be mostly the k-mesh's noise.", "The remaining notes are on the crystal's structure and ground state.", "The ground state's bands, in r²SCAN, touch or overlap only slightly, and that functional can close a real gap."]}, "run_times": {"this_property": ["r²SCAN single point with band energies, 6 runs (7 atoms, 722 k-points): from 7 s (bands at 132 k-points) to 13 s (bands at 320 k-points) on 4 vCPUs (Intel Xeon), summing to 64 s.", "r²SCAN single point with band energies, 5 runs (7 atoms, 722 k-points): from 6 s (bands at 968 k-points) to 20 s (bands at 2,455 k-points) on 16 vCPUs, summing to 60 s.", "BoltzTraP2, band interpolation and Boltzmann transport, 4 runs (7 atoms, 3 bands): from 4 s (132 irreducible k-points) to 30 s (2,317 irreducible k-points) on 4 vCPUs (Intel Xeon), summing to 46 s.", "BoltzTraP2, band interpolation and Boltzmann transport (7 atoms, 3 bands, 7,365 irreducible k-points): 4.7 min on 32 vCPUs (AMD EPYC).", "Together these used 2.9 vCPU-hours."]}}